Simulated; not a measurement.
{"formula": "VNi14Zn", "space_group": "P4/mmm", "property": "electric field gradients and quadrupole couplings", "method": {"name": "r²SCAN", "program": "our DFT code", "known_error": "In our tests on 74 crystals, none a known magnet or with a U, 83 quadrupole couplings lay typically 10% from the measured ones, but small ones can be far off, and in four salts with nearly degenerate d orbitals Fe's Mössbauer splittings were mostly 1.6 to 3 times too large."}, "notes": ["The gradients are for atoms at rest. Vzz is the tensor's principal value of largest size. A coupling is the size of eQVzz/h, for the isotope's tabulated quadrupole moment Q (Stone, IAEA, INDC(NDS)-0833, 2021). A site's number counts its element's sites in the structure's order.", "The gradients are those of the magnetic state, whose order, uneven filling of the orbitals or slight distortion can give a site a gradient or an asymmetry that the structure's symmetry forbids. Where it makes a site's atoms differ, the largest is given. An NQR line leaves out the hyperfine field of that order, which would split it.", "The remaining notes are on the crystal's structure and ground state.", "r²SCAN can give a metal moments that are too large, or that the real one lacks, and can choose the wrong order."], "caution": "Some of these results are doubtful; see the notes after them.", "structure": {"cell": {"a": 4.958, "c": 6.99}, "sites": [["V", "1a", 0, 0, 0], ["Ni", "1b", 0, 0, 0.5], ["Ni", "1d", 0.5, 0.5, 0.5], ["Ni", "2e", 0, 0.5, 0.5], ["Ni", "2f", 0, 0.5, 0], ["Ni", "8r", 0.2483, 0.2483, 0.253], ["Zn", "1c", 0.5, 0.5, 0]], "relaxed_in": "r²SCAN", "starting_structure": "a calculated one from the Alexandria database"}, "values": {"sites": {"V": {"Vzz_1e21_V_per_m2": -1.1, "asymmetry": 0.0, "Vzz_axis": "along c", "isotope": "51V", "quadrupole_coupling_size_MHz": 1.39, "highest_NQR_line_MHz": 0.297}, "Ni1": {"Vzz_1e21_V_per_m2": 3.59, "asymmetry": 0.0, "isotope": "61Ni", "quadrupole_coupling_size_MHz": 14.1, "highest_NQR_line_MHz": 7.03}, "Ni2": {"Vzz_1e21_V_per_m2": -1.18, "asymmetry": 0.0, "isotope": "61Ni", "quadrupole_coupling_size_MHz": 4.61, "highest_NQR_line_MHz": 2.3}, "Ni3": {"Vzz_1e21_V_per_m2": 1.21, "asymmetry": 0.33, "isotope": "61Ni", "quadrupole_coupling_size_MHz": 4.75, "highest_NQR_line_MHz": 2.42}, "Ni4": {"Vzz_1e21_V_per_m2": 3.26, "asymmetry": 0.15, "isotope": "61Ni", "quadrupole_coupling_size_MHz": 12.8, "highest_NQR_line_MHz": 6.41}, "Ni5": {"Vzz_1e21_V_per_m2": -0.53, "asymmetry": 0.87, "isotope": "61Ni", "quadrupole_coupling_size_MHz": 2.07, "highest_NQR_line_MHz": 1.16}, "Zn": {"Vzz_1e21_V_per_m2": 0.15, "asymmetry": 0.0, "isotope": "67Zn", "quadrupole_coupling_size_MHz": 0.437, "highest_NQR_line_MHz": 0.131}}}, "ground_state": {"method": "r²SCAN", "program": "our DFT code", "energy_above_hull_meV_per_atom": 37, "magnetic_order": "ferrimagnetic"}, "notes_on_the_results": {"notes": ["By Löwdin's projections, V's d orbitals hold 3.96 electrons, and dxy + dx²−y² − (dxz + dyz)/2 − dz² is −0.04, with z along the axis of Vzz. These counts move charge from anions to cations, so they compare only between sites with like neighbours, and to about 0.03 electron. A positive imbalance makes Vzz more positive, but uneven p orbitals, which aren't counted, often outweigh it.", "The gradient at Ni1, Ni2, Ni3, Ni4 and Ni5 is less sure than the known error says. In our repeats of gradients over 0.3 × 10²¹ V/m² that passed our other checks, our DFT code's and VASP's sizes differed by over a quarter at 17 of 48 sites of Ni and 12 of 44 of Ir, against 4% of all others.", "At Ni1, Ni2, Ni3, Ni4, Ni5 and Zn, a coarser mesh of k-points may change the gradient by up to a quarter, or by 0.04 × 10²¹ V/m² where it is small.", "Where the asymmetry is near 1, Vzz's sign and axis say little."]}, "run_times": {"this_property": ["Our DFT code, r²SCAN single point with electric field gradients, 2 runs (16 atoms, spin-polarised): 35 s (490 k-points) and 81 s (1,134 k-points) on 16 vCPUs (AMD EPYC).", "Our DFT code, r²SCAN single point (16 atoms, 1,200 k-points, spin-polarised): 82 s on 16 vCPUs (AMD EPYC).", "Together these used 53 vCPU-minutes."]}}